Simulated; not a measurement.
{"formula": "ScIr2Si", "space_group": "Cmcm", "property": "orbital make-up of the electronic states", "method": {"name": "r²SCAN, with Löwdin's projections of the states", "program": "our DFT code", "known_error": "In our tests on 61 crystals, our DFT code and VASP agreed within 0.05 eV on a centre and 1 point on a share nine times in ten, but another choice of orbitals often changes a share by 10 to 60% of itself, and typically moves a centre by 0.1 eV, or by 0.3 for an early metal's d and 0.7 for a metal's p."}, "notes": ["Our DFT code projects the states on free atoms' orbitals, made orthogonal by Löwdin's method, and our own script averages over energy, so counts and shares are approximate.", "A shell's centre is the mean energy of the middle 80% of its filled states, over all its element's atoms, and its marks are the means around their 10% and 90% points. Its count includes its share of the bonds, so a formally empty shell has one too.", "Energies are from the Fermi level, and states are counted down to −12 eV, or −17 for Sc 3d and Si 3p. A shell may have gaps between its marks, so its centre is a mean and needn't be a level. Weight in a distant band can pull a mark far out, and the centre too.", "Densities of states are of both spins, and are converged to about 5%, except beside narrow peaks and in dips. Those at the Fermi level are averaged over about 0.1 eV, so beside a steep edge they take in its tail.", "The rest of the states lies in shells that aren't named, such as most elements' outer s, or in no orbital, as between the atoms. Most metals' empty p shells aren't projected on, so their neighbours' counts and shares take in part of that weight.", "The d shell of Sc is wide enough to take in part of the neighbours' states, so its weight in the filled states and at the Fermi level can be too high.", "These states are calculated without spin–orbit coupling, which would split Ir 5d."], "caution": "The crystal's structure or ground state is in some doubt; see the notes after the results.", "values": {"filled_shells": {"Sc 3d": {"electrons_per_atom": 1.9, "centre_eV": -2.33, "lower_mark_eV": -6.1, "upper_mark_eV": -0.3}, "Ir 5d": {"electrons_per_atom": 8.1, "centre_eV": -3.09, "lower_mark_eV": -5.6, "upper_mark_eV": -0.8}, "Si 3p": {"electrons_per_atom": 2.8, "centre_eV": -4.75, "lower_mark_eV": -6.8, "upper_mark_eV": -1.3}}, "states_at_the_fermi_level_per_eV_per_atom": 0.64, "mean_states_per_eV_per_atom_in_ranges_from_the_fermi_level": {"−1.5 to 0 eV": 0.78, "−0.3 to 0 eV": 0.83, "0 to 0.3 eV": 0.57, "0 to 1.5 eV": 0.4}, "shares_at_the_fermi_level_percent": {"Ir 5d": 58, "Sc 3d": 21, "Si 3p": 9, "the rest": 12}, "states_at_the_fermi_level_per_eV_per_atom_of_its_element": {"Sc 3d": 0.55, "Ir 5d": 0.75, "Si 3p": 0.22}}, "structure": {"cell": {"a": 3.688, "b": 9.632, "c": 6.879}, "sites": [["Sc", "4c", 0, 0.0578, 0.25], ["Ir", "8f", 0, 0.3618, 0.0456], ["Si", "4c", 0, 0.7765, 0.25]], "relaxed_in": "r²SCAN", "starting_structure": "a calculated one from the Alexandria database"}, "ground_state": {"method": "r²SCAN", "program": "our DFT code", "energy_above_hull_meV_per_atom": 123, "magnetic_order": "none"}, "notes_on_the_results": {"notes": ["Within 1.5 eV of the Fermi level the density of states, per eV and atom and averaged over about 0.1 eV, is highest (0.97) at −0.55 eV. Within 1.5 eV of the Fermi level it is lowest (0.23) at +1.35 eV.", "The remaining notes are on the crystal's structure and ground state.", "Started from a learned potential's guess instead, DFT relaxes the crystal into another form, with space group Cmcm and 14.99 Å³ per atom, which is 22 meV per atom lower, and which the energy above the hull doesn't count."]}, "run_times": {"this_property": ["Our DFT code, r²SCAN single point with density of states (8 atoms, 500 k-points, 3,610-point k-mesh for the density of states): 56 s on 16 vCPUs (Intel Xeon)."]}}